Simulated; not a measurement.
{"formula": "RbSrPO4", "space_group": "Pnma", "property": "spin–orbit splittings at the band edges", "method": {"name": "r²SCAN with spin–orbit coupling", "program": "dft", "known_error": "In our tests on 11 semiconductors with no atom heavier than tellurium, r²SCAN's split-off energies were typically 5% under the measured ones (in Carrier and Wei, arXiv:cond-mat/0403409), while its gaps are usually too narrow, and its spin splittings have had only one test against measurement (Sakano et al., arXiv:1205.3005)."}, "notes": ["The bands, and so the gap, were made self-consistent with spin–orbit coupling, with no atom moved.", "The crystal has an inversion, which with time reversal keeps every level twofold, so no band's spins are split.", "The remaining notes are on the crystal's structure and ground state.", "The gap in r²SCAN is typically 20 to 30% too narrow, by our tests."], "caution": "The crystal's structure or ground state is in some doubt; see the notes after the results.", "structure": {"cell": {"a": 7.519, "b": 5.612, "c": 9.753}, "sites": [["Rb", "4c", 0.1499, 0.25, 0.0862], ["Sr", "4c", -0.0002, 0.25, 0.6947], ["P", "4c", 0.2233, 0.25, 0.4164], ["O", "4c", 0.0187, 0.25, 0.4238], ["O", "4c", 0.2989, 0.25, 0.5647], ["O", "8d", 0.2139, 0.5232, 0.8397]], "relaxed_in": "r²SCAN", "starting_structure": "a calculated one from the Materials Cloud three-dimensional crystals database, as copied in the data set Massive Atomic Diversity"}, "values": {"r²SCAN_gap_without_the_coupling_eV": 6.06, "r²SCAN_gap_with_the_coupling_eV": 6.06, "valence_top_at": "Γ", "conduction_bottom_at": "Γ", "valence_spin_splitting_meV": 0, "valence_spin_splitting_coefficient_α_eV_Å": 0, "conduction_spin_splitting_meV": 0, "conduction_spin_splitting_coefficient_α_eV_Å": 0}, "ground_state": {"method": "r²SCAN", "program": "dft", "energy_above_hull_meV_per_atom": 0, "magnetic_order": "none"}, "notes_on_the_results": {"notes": ["Without the coupling, neither edge is a threefold level that lies clear of the other bands, so no split-off energy is given.", "The remaining notes are on the crystal's structure and ground state.", "Learned potentials relaxed some other structures of this formula and put them higher, and DFT didn't calculate them, so one may still be lower."]}, "run_times": {"this_property": ["r²SCAN+SOC single point with band energies (28 atoms, 24 k-points, with a search for the band edges over many further k-points): 29 s on 16 vCPUs (AMD EPYC)."]}}